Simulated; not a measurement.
{"formula": "Li7Pb2", "space_group": "P-3m1", "property": "Bader charges", "method": {"name": "r²SCAN, with Bader's analysis of the density", "program": "our DFT code", "known_error": "In our tests on over 100 crystals, our DFT code's and VASP's mean charges of an element differed by 0.01 e in the median, and by about 0.3 e at most, in perchlorates, where our DFT code's match a calculation with all the electrons."}, "notes": ["A Bader charge is not an oxidation state: in a salt it's usually smaller, and in an alloy it also counts how the atoms share the space.", "Our own script averages the atoms' charges, and gives any maximum of the density on a bond between two like atoms of a non-metal or metalloid to those atoms.", "Electrons between the atoms, as in an electride, count as an atom's unless the density has a maximum there.", "The values leave out spin–orbit coupling."], "caution": "The crystal's structure or ground state is in some doubt; see the notes after the results.", "values": {"mean_charges_e": {"Li": 0.85, "Pb": -2.96}, "mean_basin_volumes_Å3": {"Li": 4.2, "Pb": 68.4}}, "structure": {"cell": {"a": 4.727, "c": 8.584}, "sites": [["Li", "1a", 0, 0, 0], ["Li", "2c", 0, 0, 0.3203], ["Li", "2d", "1/3", "2/3", 0.1032], ["Li", "2d", "1/3", "2/3", 0.4235], ["Pb", "2d", "1/3", "2/3", 0.7627]], "relaxed_in": "r²SCAN", "starting_structure": "a measured one from the Crystallography Open Database"}, "ground_state": {"method": "r²SCAN", "program": "our DFT code", "energy_above_hull_meV_per_atom": 0, "magnetic_order": "none"}, "notes_on_the_results": {"notes": ["The remaining notes are on the crystal's structure and ground state.", "Learned potentials relaxed some other structures of this formula and put them higher, and DFT didn't calculate them, so one may still be lower."]}, "run_times": {"this_property": ["Our DFT code, r²SCAN single point with Bader charges (9 atoms, 648 k-points): 12 s on 4 vCPUs (AMD EPYC)."]}}